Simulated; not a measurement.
{"series": "Adatoms on bare wurtzite ZnO(10-10)", "what_changes": "the adatom", "about": "These values are gathered from the members' own records, and the series may have further members that aren't given here. A pair of members is compared in the methods that have both. The methods disagree on it if two put it in opposite orders, each by more than any stated margin, and it's otherwise too close to tell if one is within that margin. Signs are counted likewise. A percentage is null where the mean size is within the margin. Agreement between methods doesn't show that they're right.", "quantities": [{"quantity": "barrier for hopping, in the easiest direction, in eV", "methods_and_checks": ["Plane-wave PAW in the DFT code. Sites and paths were searched on a learned potential that was corrected to each member's first method, and were converged in every semilocal one, while any hybrid's values are single points. A barrier for hopping is the highest saddle on the lowest route that was found from the adatom's lowest site to a copy of it, less that site's energy. On flat faces, mostly of metals, r²SCAN+rVV10's barriers have a median error of 26% against 87 measurements, which misses our mark of 20%. Only 9 of them weren't on metals."], "members": [{"member": "H", "note": "Its own record lists a doubt.", "r²SCAN+rVV10": 1.06, "rev-vdW-DF2": 1.058, "PBEsol": 0.981, "HSE06": 1.136}, {"member": "O", "note": "Its own record lists a doubt.", "r²SCAN+rVV10": 0.693, "rev-vdW-DF2": 0.756, "PBEsol": 0.845, "HSE06": 0.775}, {"member": "F", "note": "Its own record lists a doubt.", "r²SCAN+rVV10": 0.398, "rev-vdW-DF2": 0.34, "PBEsol": 0.316, "HSE06": 0.391}, {"member": "Na", "note": "Its own record lists a doubt.", "r²SCAN+rVV10": 0.427, "rev-vdW-DF2": 0.394, "PBEsol": 0.41, "HSE06": 0.379}, {"member": "Mg", "note": "Its own record lists a doubt, and the adatom is only metastable on the surface. A rearranged structure has an adsorption energy of -3.66 eV in r²SCAN+rVV10.", "r²SCAN+rVV10": 0.23, "rev-vdW-DF2": 0.278, "PBEsol": 0.294, "HSE06": 0.12}, {"member": "P", "note": "Its own record lists a doubt.", "r²SCAN+rVV10": 0.951, "rev-vdW-DF2": 0.735, "PBEsol": 0.773, "HSE06": 1.094}, {"member": "S", "note": "Its own record lists a doubt.", "r²SCAN+rVV10": 1.276, "rev-vdW-DF2": 1.28, "PBEsol": 1.363, "HSE06": 1.731}, {"member": "Cl", "note": "Its own record lists a doubt.", "r²SCAN+rVV10": 0.314, "rev-vdW-DF2": 0.269, "PBEsol": 0.278, "HSE06": 0.258}, {"member": "V", "note": "Its own record lists a doubt, and the adatom is only metastable on the surface. A rearranged structure has an adsorption energy of -4.22 eV in r²SCAN+rVV10.", "r²SCAN+rVV10": 0.628, "rev-vdW-DF2": 0.692, "PBEsol": 0.771, "HSE06": 0.514}, {"member": "Cr", "note": "Its own record lists a doubt, and the adatom is only metastable on the surface. A rearranged structure has an adsorption energy of -2.62 eV in r²SCAN+rVV10.", "r²SCAN+rVV10": 0.096, "rev-vdW-DF2": 0.166, "PBEsol": 0.234, "HSE06": 0.206}, {"member": "Mn", "note": "Its own record lists a doubt, and the adatom is only metastable on the surface. A rearranged structure has an adsorption energy of -3.23 eV in r²SCAN+rVV10.", "r²SCAN+rVV10": 0.139, "rev-vdW-DF2": 0.263, "PBEsol": 0.316, "HSE06": 0.078}, {"member": "Fe", "note": "Its own record lists a doubt, and the adatom is only metastable on the surface. A rearranged structure has an adsorption energy of -3.43 eV in r²SCAN+rVV10.", "r²SCAN+rVV10": 0.188, "rev-vdW-DF2": 0.278, "PBEsol": 0.489, "HSE06": 0.071}, {"member": "Co", "note": "Its own record lists a doubt.", "r²SCAN+rVV10": 0.31, "rev-vdW-DF2": 0.475, "PBEsol": 0.767, "HSE06": 0.496}, {"member": "Ni", "note": "Its own record lists a doubt, and the adatom is only metastable on the surface. A rearranged structure has an adsorption energy of -2.86 eV in r²SCAN+rVV10.", "r²SCAN+rVV10": 0.314, "rev-vdW-DF2": 0.404, "PBEsol": 0.529, "HSE06": 0.221}, {"member": "Cu", "note": "Its own record lists a doubt.", "r²SCAN+rVV10": 0.38, "rev-vdW-DF2": 0.272, "PBEsol": 0.279, "HSE06": 0.419}, {"member": "Zn", "r²SCAN+rVV10": 0.352, "rev-vdW-DF2": 0.287, "PBEsol": 0.303, "HSE06": 0.404}, {"member": "Ga", "note": "Its own record lists a doubt.", "r²SCAN+rVV10": 0.24, "rev-vdW-DF2": 0.217, "PBEsol": 0.267, "HSE06": 0.221}, {"member": "Ge", "note": "Its own record lists a doubt, and the adatom is only metastable on the surface. A rearranged structure has an adsorption energy of -3.69 eV in r²SCAN+rVV10.", "r²SCAN+rVV10": 0.208, "rev-vdW-DF2": 0.16, "PBEsol": 0.139, "HSE06": 0.251}, {"member": "Y", "note": "Its own record lists a doubt, and the adatom is only metastable on the surface. A rearranged structure has an adsorption energy of -7.49 eV in r²SCAN+rVV10.", "r²SCAN+rVV10": 1.153, "rev-vdW-DF2": 1.202, "PBEsol": 1.219, "HSE06": 1.055}, {"member": "Rh", "note": "Its own record lists a doubt, and the adatom is only metastable on the surface. A rearranged structure has an adsorption energy of -2.45 eV in r²SCAN+rVV10.", "r²SCAN+rVV10": 0.309, "rev-vdW-DF2": 0.287, "PBEsol": 0.387, "HSE06": 0.13}, {"member": "Pd", "r²SCAN+rVV10": 0.312, "rev-vdW-DF2": 0.313, "PBEsol": 0.31, "HSE06": 0.412}, {"member": "Ag", "note": "Its own record lists a doubt.", "r²SCAN+rVV10": 0.06, "rev-vdW-DF2": 0.047, "PBEsol": 0.05, "HSE06": 0.128}, {"member": "In", "note": "Its own record lists a doubt.", "r²SCAN+rVV10": 0.267, "rev-vdW-DF2": 0.295, "PBEsol": 0.332, "HSE06": 0.124}, {"member": "Sn", "note": "Its own record lists a doubt, and the adatom is only metastable on the surface. A rearranged structure has an adsorption energy of -3.00 eV in r²SCAN+rVV10.", "r²SCAN+rVV10": 0.244, "rev-vdW-DF2": 0.207, "PBEsol": 0.221, "HSE06": 0.425}, {"member": "Sb", "note": "Its own record lists a doubt.", "r²SCAN+rVV10": 0.726, "rev-vdW-DF2": 0.553, "HSE06": 0.785}, {"member": "Pt", "note": "Its own record lists a doubt, and the adatom is only metastable on the surface. A rearranged structure has an adsorption energy of -3.58 eV in r²SCAN+rVV10.", "r²SCAN+rVV10": 0.527, "rev-vdW-DF2": 0.432, "PBEsol": 0.295, "HSE06": 0.775}, {"member": "Au", "r²SCAN+rVV10": 0.272, "rev-vdW-DF2": 0.185, "PBEsol": 0.195, "HSE06": 0.377}, {"member": "Pb", "note": "Its own record lists a doubt, and the adatom is only metastable on the surface.", "r²SCAN+rVV10": 0.234, "rev-vdW-DF2": 0.217, "PBEsol": 0.21, "HSE06": 0.236}, {"member": "Bi", "note": "Its own record lists a doubt.", "r²SCAN+rVV10": 0.598, "rev-vdW-DF2": 0.412, "PBEsol": 0.441, "HSE06": 0.673}], "agreement": {"margin": 0.02, "all methods": {"on_each_member's_sign": {"agree": 29, "disagree": 0}, "on_each_pair's_order": {"agree": 248, "disagree": 106, "too_close_to_tell": 52}}, "rev-vdW-DF2 against r²SCAN+rVV10": {"on_each_member's_sign": {"agree": 29, "disagree": 0}, "on_each_pair's_order": {"agree": 329, "disagree": 29, "too_close_to_tell": 48}, "mean_difference": -0.0149, "mean_absolute_difference_as_percent_of_the_mean_size": 15.7, "mean_absolute_difference_in_changes_between_members_as_percent_of_their_mean_size": 30.3}, "HSE06 against r²SCAN+rVV10": {"on_each_member's_sign": {"agree": 29, "disagree": 0}, "on_each_pair's_order": {"agree": 321, "disagree": 40, "too_close_to_tell": 45}, "mean_difference": 0.0338, "mean_absolute_difference_as_percent_of_the_mean_size": 23.8, "mean_absolute_difference_in_changes_between_members_as_percent_of_their_mean_size": 44.0}, "PBEsol against r²SCAN+rVV10": {"on_each_member's_sign": {"agree": 28, "disagree": 0}, "on_each_pair's_order": {"agree": 278, "disagree": 56, "too_close_to_tell": 44}, "mean_difference": 0.0298, "mean_absolute_difference_as_percent_of_the_mean_size": 25.5, "mean_absolute_difference_in_changes_between_members_as_percent_of_their_mean_size": 49.2}}}, {"quantity": "barrier for hopping, in any other direction, in eV", "methods_and_checks": ["Plane-wave PAW in the DFT code. Sites and paths were searched on a learned potential that was corrected to each member's first method, and were converged in every semilocal one, while any hybrid's values are single points. A barrier for hopping is the highest saddle on the lowest route that was found from the adatom's lowest site to a copy of it, less that site's energy. On flat faces, mostly of metals, r²SCAN+rVV10's barriers have a median error of 26% against 87 measurements, which misses our mark of 20%. Only 9 of them weren't on metals."], "members": [{"member": "H", "note": "Its own record lists a doubt.", "r²SCAN+rVV10": 1.746, "rev-vdW-DF2": 1.925, "PBEsol": 1.996, "HSE06": 1.732}, {"member": "O", "note": "Its own record lists a doubt.", "r²SCAN+rVV10": 0.705, "PBEsol": 0.845, "HSE06": 1.11}, {"member": "F", "note": "Its own record lists a doubt.", "r²SCAN+rVV10": 1.733, "rev-vdW-DF2": 1.705, "PBEsol": 1.724, "HSE06": 1.26}, {"member": "Na", "note": "Its own record lists a doubt.", "r²SCAN+rVV10": 0.925, "rev-vdW-DF2": 0.93, "PBEsol": 0.857, "HSE06": 1.08}, {"member": "Mg", "note": "Its own record lists a doubt, and the adatom is only metastable on the surface. A rearranged structure has an adsorption energy of -3.66 eV in r²SCAN+rVV10.", "r²SCAN+rVV10": 1.387, "rev-vdW-DF2": 1.33, "PBEsol": 1.35, "HSE06": 1.144}, {"member": "P", "note": "Its own record lists a doubt.", "rev-vdW-DF2": 1.93, "PBEsol": 1.874}, {"member": "S", "note": "Its own record lists a doubt.", "r²SCAN+rVV10": 1.39, "rev-vdW-DF2": 1.317, "PBEsol": 1.363, "HSE06": 1.965}, {"member": "Cl", "note": "Its own record lists a doubt.", "r²SCAN+rVV10": 1.115, "rev-vdW-DF2": 1.102, "PBEsol": 1.172, "HSE06": 0.349}, {"member": "V", "note": "Its own record lists a doubt, and the adatom is only metastable on the surface. A rearranged structure has an adsorption energy of -4.22 eV in r²SCAN+rVV10.", "r²SCAN+rVV10": 1.613, "rev-vdW-DF2": 1.74, "PBEsol": 1.578, "HSE06": 2.025}, {"member": "Cr", "note": "Its own record lists a doubt, and the adatom is only metastable on the surface. A rearranged structure has an adsorption energy of -2.62 eV in r²SCAN+rVV10.", "r²SCAN+rVV10": 1.07, "rev-vdW-DF2": 1.363, "PBEsol": 1.407, "HSE06": 0.949}, {"member": "Mn", "note": "Its own record lists a doubt, and the adatom is only metastable on the surface. A rearranged structure has an adsorption energy of -3.23 eV in r²SCAN+rVV10.", "r²SCAN+rVV10": 1.496, "rev-vdW-DF2": 1.565, "PBEsol": 1.529, "HSE06": 1.351}, {"member": "Fe", "note": "Its own record lists a doubt, and the adatom is only metastable on the surface. A rearranged structure has an adsorption energy of -3.43 eV in r²SCAN+rVV10.", "r²SCAN+rVV10": 1.498, "rev-vdW-DF2": 1.509, "PBEsol": 1.785, "HSE06": 1.47}, {"member": "Co", "note": "Its own record lists a doubt.", "r²SCAN+rVV10": 1.216, "rev-vdW-DF2": 1.656, "PBEsol": 1.77, "HSE06": 1.335}, {"member": "Ni", "note": "Its own record lists a doubt, and the adatom is only metastable on the surface. A rearranged structure has an adsorption energy of -2.86 eV in r²SCAN+rVV10.", "r²SCAN+rVV10": 1.319, "rev-vdW-DF2": 1.449, "PBEsol": 1.316, "HSE06": 1.268}, {"member": "Cu", "note": "Its own record lists a doubt.", "r²SCAN+rVV10": 1.007, "rev-vdW-DF2": 0.841, "PBEsol": 0.902, "HSE06": 0.936}, {"member": "Zn", "r²SCAN+rVV10": 0.574, "rev-vdW-DF2": 0.447, "PBEsol": 0.485, "HSE06": 0.596}, {"member": "Ga", "note": "Its own record lists a doubt.", "r²SCAN+rVV10": 1.485, "rev-vdW-DF2": 1.4, "PBEsol": 1.343, "HSE06": 1.644}, {"member": "Ge", "note": "Its own record lists a doubt, and the adatom is only metastable on the surface. A rearranged structure has an adsorption energy of -3.69 eV in r²SCAN+rVV10.", "r²SCAN+rVV10": 1.296, "rev-vdW-DF2": 1.442, "PBEsol": 1.254, "HSE06": 1.48}, {"member": "Rh", "note": "Its own record lists a doubt, and the adatom is only metastable on the surface. A rearranged structure has an adsorption energy of -2.45 eV in r²SCAN+rVV10.", "r²SCAN+rVV10": 0.896, "rev-vdW-DF2": 1.012, "PBEsol": 0.979, "HSE06": 0.933}, {"member": "Pd", "r²SCAN+rVV10": 0.556, "rev-vdW-DF2": 0.579, "PBEsol": 0.578, "HSE06": 0.553}, {"member": "Ag", "note": "Its own record lists a doubt.", "r²SCAN+rVV10": 0.384, "rev-vdW-DF2": 0.321, "PBEsol": 0.337, "HSE06": 0.399}, {"member": "In", "note": "Its own record lists a doubt.", "r²SCAN+rVV10": 1.219, "rev-vdW-DF2": 1.134, "PBEsol": 1.099, "HSE06": 1.373}, {"member": "Sn", "note": "Its own record lists a doubt, and the adatom is only metastable on the surface. A rearranged structure has an adsorption energy of -3.00 eV in r²SCAN+rVV10.", "r²SCAN+rVV10": 1.371, "rev-vdW-DF2": 1.5, "PBEsol": 1.477, "HSE06": 1.374}, {"member": "Sb", "note": "Its own record lists a doubt.", "r²SCAN+rVV10": 1.203, "PBEsol": 1.286, "HSE06": 1.475}, {"member": "Pt", "note": "Its own record lists a doubt, and the adatom is only metastable on the surface. A rearranged structure has an adsorption energy of -3.58 eV in r²SCAN+rVV10.", "r²SCAN+rVV10": 1.332, "rev-vdW-DF2": 1.302, "PBEsol": 1.334, "HSE06": 1.499}, {"member": "Au", "r²SCAN+rVV10": 0.588, "rev-vdW-DF2": 0.513, "PBEsol": 0.564, "HSE06": 0.467}, {"member": "Pb", "note": "Its own record lists a doubt, and the adatom is only metastable on the surface.", "r²SCAN+rVV10": 1.062, "rev-vdW-DF2": 1.248, "PBEsol": 1.213, "HSE06": 1.053}], "agreement": {"margin": 0.02, "all methods": {"on_each_member's_sign": {"agree": 27, "disagree": 0}, "on_each_pair's_order": {"agree": 242, "disagree": 92, "too_close_to_tell": 15}}, "r²SCAN+rVV10 against PBEsol": {"on_each_member's_sign": {"agree": 26, "disagree": 0}, "on_each_pair's_order": {"agree": 276, "disagree": 28, "too_close_to_tell": 21}, "mean_difference": -0.0522, "mean_absolute_difference_as_percent_of_the_mean_size": 9.0, "mean_absolute_difference_in_changes_between_members_as_percent_of_their_mean_size": 34.5}, "HSE06 against PBEsol": {"on_each_member's_sign": {"agree": 26, "disagree": 0}, "on_each_pair's_order": {"agree": 235, "disagree": 71, "too_close_to_tell": 19}, "mean_difference": -0.0278, "mean_absolute_difference_as_percent_of_the_mean_size": 20.7, "mean_absolute_difference_in_changes_between_members_as_percent_of_their_mean_size": 75.0}, "rev-vdW-DF2 against PBEsol": {"on_each_member's_sign": {"agree": 25, "disagree": 0}, "on_each_pair's_order": {"agree": 270, "disagree": 18, "too_close_to_tell": 12}, "mean_difference": -0.00104, "mean_absolute_difference_as_percent_of_the_mean_size": 5.4, "mean_absolute_difference_in_changes_between_members_as_percent_of_their_mean_size": 19.7}}}, {"quantity": "adsorption energy, in eV"}]}